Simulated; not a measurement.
{"formula": "TlHIBr", "space_group": "R3m", "property": "refractive index and optical absorption", "method": {"name": "r²SCAN with spin–orbit coupling, by independent particles, with the shift that would give HSE06's gap without the coupling, and without excitons, local fields or phonons", "program": "dft", "known_error": "In our tests it missed 15 measured gaps of compounds of Tl, Pb or Bi by 0.4 eV on average, mostly too low, and eight refractive indices were 4% too high."}, "notes": ["Each transition is smeared by 0.1 eV, which limits how well an onset is placed.", "In our tests on five halides of Tl or Pb, HSE06's gap with the coupling was 0.4 to 1.0 eV narrower than the measured one.", "The remaining notes are on the crystal's structure and ground state.", "Without spin–orbit coupling, the gap in r²SCAN+rVV10 of a halide of Tl or Pb is typically about 10% too narrow.", "With spin–orbit coupling a gap in r²SCAN+rVV10 is usually too narrow, so it needn't be nearer the real one than the gap without."], "structure": {"cell": {"a": 5.062, "c": 21.591}, "sites": [["Tl", "3a", 0, 0, 0], ["H", "3a", 0, 0, 0.4883], ["I", "3a", 0, 0, 0.5868], ["Br", "3a", 0, 0, 0.4168]], "relaxed_in": "r²SCAN+rVV10", "starting_structure": "a calculated one from the Alexandria database"}, "values": {"refractive_index_at_long_wavelengths": 1.94, "electronic_permittivity": 3.78, "refractive_index_at_589_nm": 2.04, "refractive_index_at_589_nm_by_polarisation": {"across c": 1.96, "along c": 2.19}, "birefringence_at_long_wavelengths": 0.208, "birefringence_at_589_nm": 0.234, "abbe_number": 13, "onset_of_direct_absorption_at_1_per_μm_eV": 3.69, "onset_above_band_gap_eV": 0.18, "onset_of_direct_absorption_at_10_per_μm_eV": 3.94, "direct_absorption_at_589_nm_per_μm": 0, "efficiency_of_an_ideal_solar_cell_0.5_μm_thick_by_direct_absorption_percent": 0.5}, "ground_state": {"method": "r²SCAN+rVV10", "program": "dft", "energy_above_hull_meV_per_atom": 96, "magnetic_order": "none"}, "notes_on_the_results": {"notes": ["Every transition is moved up by 0.36 eV, which without the coupling would make the least direct gap 4.13 eV, as in HSE06. The coupling narrows r²SCAN's least direct gap by 0.46 eV, to 3.31 eV, which the shift makes 3.67 eV. It narrows r²SCAN's band gap by 0.43 eV, and the same change turns the 3.93 eV in HSE06 into 3.50 eV.", "Some polarisation reaches 1 per μm at 3.67 eV, and at 3.80 eV all of them do, a spread of 0.13 eV. By axis, it is first reached at 3.67 eV across c and 3.80 eV along c.", "Up to 11 eV, the mean ε₂, smoothed by 0.1 eV, has peaks of 4.5 at 4.4 eV, 5.2 at 5.1 eV, 6.2 at 6.2 eV and 2.4 at 9.7 eV.", "Without the coupling, by the same functional and shift, absorption would reach 1 per μm at 4.16 eV, which is 0.23 eV above its band gap of 3.93 eV; the index at 589 nm would be 1.99; the Abbe number would be 15.8; a film's efficiency would be 0.0%."]}, "run_times": {"this_property": ["r²SCAN single point, 2 runs (4 atoms): 10 s (108 k-points) and 15 s (256 k-points) on 4 vCPUs (Intel Xeon).", "r²SCAN single point with band energies, 4 runs (4 atoms, 108 k-points): from 11 s (bands at 15 k-points) to 21 s (bands at 60 k-points) on 4 vCPUs (Intel Xeon), summing to 61 s.", "HSE06 single point with band energies (4 atoms, 32 k-points, bands at 3 k-points): 17 s on 16 vCPUs (Intel Xeon).", "r²SCAN+SOC single point with band energies (4 atoms, 108 k-points, with a search for the band edges over many further k-points): 8 s on 16 vCPUs (Intel Xeon).", "r²SCAN+SOC single point with independent-particle optics (4 atoms, 108 k-points, 13,500-point k-mesh for the optics, 94 bands): 4.2 min on 16 vCPUs (Intel Xeon).", "r²SCAN single point with independent-particle optics (4 atoms, 108 k-points, 13,500-point k-mesh for the optics, 47 bands): 63 s on 16 vCPUs (Intel Xeon).", "r²SCAN single point with independent-particle optics (4 atoms, 108 k-points, 47 bands, k·p interpolation between the k-points): 28 s on 4 vCPUs (Intel Xeon).", "Together these used 98 vCPU-minutes."]}}